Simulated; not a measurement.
{"property": "migration barrier of a dopant or an impurity", "host": "Ga2O3", "host_structure": "β-phase", "guest": "P", "defect": "interstitial P", "charge": 3, "unpaired_electrons": 0, "choice_of_charge": "A rough first look in r²SCAN tried the charges +5, +3, +1 and −1. This one was taken as the lowest of those over part of the gap. It needn't be the stable one at a given Fermi level.", "definition": "The highest point of the lowest path that was found on which the guest can travel without end in at least one direction, counted from the defect's lowest form (a form is a relaxed local minimum), at a fixed charge and spin. As for diffusion in equilibrium, the path needn't pass through that form, though a guest that starts there has to get out of it first. The guest may take a host atom's site while that atom stays beside it (within 3.3 Å for the lowest form, unless the path has a lower one, and about 4.5 Å on the way, or 0.3 Å more in the larger cell). It leaves out the energy to form the defect, and any trapping at others.", "method": "Plane-wave PAW DFT in our DFT code, on the host's r²SCAN lattice, with the supercell fixed and all atoms free. Forms were relaxed from many starts and joined by climbing-image elastic bands, in r²SCAN at 420 eV, in 90 sites with one mean-value k-point. The search then went on from its low forms and hops in 240 sites with one mean-value k-point. In all it took 218 relaxations and 195 bands in r²SCAN. r²SCAN's barrier is from single points on the deciding structures, at 520 eV with 2×2×2 k-points. HSE06's adds to each of those the change from r²SCAN to HSE06 in the 90-site cell, where both relaxed the forms and the bands. HSE06 had no search of its own. The barrier has no spin polarisation. Single points at 420 eV, with the searches' k-points, then tested the lowest form and the highest saddle against r²SCAN's triplet and, if that lay under 2.5 eV above, against a start with opposite spins. Warnings about magnetism can come from those. A charged cell has a uniform background, and no correction, which would nearly cancel in a barrier. There is no zero-point, thermal, spin–orbit or added dispersion term.", "known_errors": "Against measured barriers of interstitials, r²SCAN missed 13 in covalent semiconductors, mostly silicon, by 0.11 eV on average (at worst 0.75 too low); 5 of H, Li and He in TiO₂, SnO₂ and In₂O₃ by 0.42 eV on average (at worst 1.15 too low); and 10 loosely measured ones, most in nitrides, by 0.43 eV on average (at worst 1.15 too low). HSE06 did about as well. None was of a halogen or in HfO₂, ZrO₂ or Al₂O₃, and a measured barrier can include trapping or be along a harder direction. The search can miss a lower form or path. A second one, with other random starts and twice the effort, moved 3 of 97 barriers by over 0.1 eV. VASP, on the same structures, came within 0.02 eV of 18 r²SCAN barriers of closed-shell defects in hosts with a gap, on average, and 0.11 at worst.", "migration_barrier_eV": {"r2SCAN": 1.97, "HSE06": 2.11}, "r2SCAN_barrier_is_for_travel": "along [0 1 0]", "directions": {"about": "These are r²SCAN's as relaxed, and those by extent count from form A. Directions and planes are in the conventional cell, and stand for their equivalents, which together may span more dimensions than one path does. All but the lowest had a lighter search, and so are upper bounds.", "r2SCAN_barriers_by_extent_of_travel_eV": {"along [0 1 0]": 1.97, "within the (2 0 1) plane": 2.92, "in all three dimensions": 3.02}}, "path": {"about": "Structures and energies here are r²SCAN's as relaxed, before the final single points, and energies count from form A. A letter stands for all of a form's copies by symmetry, and a hop may be taken either way. Up to five of the lowest forms are listed, with those on the path. Other atoms than those named may lie well off their sites.", "forms": {"A": {"r2SCAN_energy_eV": 0.0, "is": "P 0.9 Å from a site of Ga, with a displaced Ga atom 2.2 Å from it. Nearest to the guest are 3 O at 1.57 Å."}, "B": {"r2SCAN_energy_eV": 0.39, "is": "P 0.8 Å from a site of Ga, with a displaced Ga atom 2.2 Å from it. Nearest to the guest are 3 O at 1.58 to 1.60 Å."}, "C": {"r2SCAN_energy_eV": 0.68, "is": "P between the sites. Nearest to the guest are 3 O at 1.55 to 1.59 Å."}, "D": {"r2SCAN_energy_eV": 0.8, "is": "P between the sites. Nearest to the guest are 3 O at 1.54 to 1.59 Å."}, "E": {"r2SCAN_energy_eV": 0.88, "is": "P between the sites. Nearest to the guest are 3 O at 1.57 to 1.58 Å."}, "F": {"r2SCAN_energy_eV": 1.19, "is": "P between the sites. Nearest to the guest are 3 O at 1.58 to 1.59 Å."}}, "hops": [{"hop": 1, "between": ["A", "F"], "largest_moves": "O by 0.9 Å, O by 0.8 Å and P by 0.5 Å", "r2SCAN_energies_along_it_eV": [0.0, 0.47, 1.18, 1.36, 1.19]}, {"hop": 2, "between": ["D", "F"], "largest_moves": "O by 1.1 Å and P by 0.9 Å", "r2SCAN_energies_along_it_eV": [0.8, 1.19, 1.86, 1.34, 1.19]}, {"hop": 3, "between": ["C", "D"], "largest_moves": "P by 1.2 Å", "r2SCAN_energies_along_it_eV": [0.68, 0.96, 1.61, 1.97, 1.35, 0.88, 0.8], "is_the_highest": true}, {"hop": 4, "between": ["C", "C"], "largest_moves": "P by 0.8 Å, O by 0.8 Å and O by 0.8 Å", "r2SCAN_energies_along_it_eV": [0.68, 0.84, 1.08, 0.83, 0.68]}], "a_sequence_of_hops_that_repeats": [1, 2, 3, 4, 3, 2, 1], "at_the_highest_saddle": "Nearest to the guest are 2 O at 1.52 to 1.56 Å."}, "r2SCAN_as_relaxed_by_sites_in_the_supercell_eV": {"90": 1.81, "240": 1.97, "90, for the larger cell's form and saddle": 1.81}, "structures": {"about": "The cells are the host's r²SCAN ones. The atoms are those within 4.5 Å of the guest, in Å from it, as r²SCAN relaxed them. The saddle needn't lie beside the lowest form.", "space_group": "C2/m (12)", "conventional_cell_ang": [[12.255, 0.0, 0.0], [0.0, 3.039, 0.0], [-1.386, 0.0, 5.64]], "supercell_ang": [[13.641, 0.0, -5.64], [-2.772, 9.117, 11.281], [-2.772, -9.117, 11.281]], "lowest_form": ["P 0.00 0.00 0.00", "O -0.08 -1.33 -0.81", "O -0.09 1.34 -0.81", "O 1.31 0.00 0.86", "Ga -1.62 0.00 1.47", "O 2.17 0.00 -1.85", "O -2.91 0.00 0.16", "O -0.95 1.67 2.19", "O -0.95 -1.67 2.19", "Ga 2.92 0.00 -0.20", "Ga -0.86 1.51 -2.53", "Ga -0.86 -1.51 -2.53", "O -1.87 0.00 -2.62", "Ga -0.77 3.16 0.79", "Ga -0.77 -3.16 0.79", "Ga 1.02 1.64 2.82", "Ga 1.02 -1.64 2.82", "O 1.12 2.96 1.30", "O 1.12 -2.96 1.30", "O 0.68 0.00 3.76", "Ga 2.49 3.02 0.00", "Ga 2.49 -3.02 0.00", "O 3.60 1.58 0.30", "O 3.60 -1.58 0.30", "O -2.60 2.98 0.27", "O -2.60 -2.98 0.27", "O 0.54 1.50 -3.70", "O 0.54 -1.50 -3.70", "O 2.06 3.01 -1.77", "O 2.06 -3.01 -1.77", "Ga -3.79 1.59 -0.09", "Ga -3.79 -1.59 -0.09", "Ga 2.44 1.53 -2.99", "Ga 2.44 -1.53 -2.99", "O -2.97 0.00 2.93", "O -1.82 3.03 -2.56", "O -1.82 -3.03 -2.56", "O 2.91 1.52 2.99", "O 2.91 -1.53 2.99"], "highest_saddle": ["P 0.00 0.00 0.00", "O 0.58 0.57 -1.28", "O -1.37 -0.73 -0.15", "O -1.43 1.95 0.26", "O -0.06 0.70 2.37", "Ga 1.74 0.55 1.90", "O 0.87 -2.34 -1.05", "Ga -2.13 0.78 1.67", "O 2.44 -0.94 1.08", "Ga 1.35 -2.39 0.75", "Ga 1.30 -0.99 -2.43", "Ga -2.16 -0.90 -1.93", "O -0.05 -2.32 2.03", "O -0.68 -0.94 -3.01", "O 2.32 2.06 1.05", "Ga -2.01 2.13 -1.55", "Ga 1.22 2.23 -2.33", "Ga -1.94 -2.53 1.51", "O -2.12 -0.86 2.73", "O -3.06 0.65 -1.88", "O -0.70 2.15 -2.89", "O 3.10 -0.89 -1.83", "Ga -0.26 -0.85 3.62", "O 0.83 3.61 -1.03", "Ga 1.30 3.57 0.75", "O 1.38 0.62 -3.62", "O -3.85 0.63 0.99", "O 3.06 2.12 -1.82", "O 1.77 -0.75 3.71", "O -0.02 3.62 2.09", "O -1.55 -3.91 0.24", "O -2.14 2.22 2.88", "Ga -0.22 2.17 3.65", "O -3.06 -2.45 -1.84", "Ga -1.88 3.71 1.43", "Ga 4.10 0.62 -1.54", "Ga -0.53 0.62 -4.36"]}, "warnings_in_any_run_including_those_set_aside": {"cutoff_below_recommended": "The cutoff of 420 eV is below the recommended 500 eV.", "neb_end_point": "The last end point is at least 0.097 eV higher than another geometry on the same side of the energy maximum, so the barrier from this end point is underestimated.", "lost_moment": "An atom or the cell lost its initial magnetic moment."}, "run_times": ["a first look at one charge, with several r²SCAN relaxations side by side, in our DFT code (91 atoms): 298 s on 16 vCPUs (AMD EPYC).", "a stretch of the search, which is many r²SCAN relaxations and elastic bands, in our DFT code, 8 runs (91 to 241 atoms): 1,102 to 7,523 s each on 16 vCPUs (AMD EPYC).", "r²SCAN single point, in our DFT code, 2 runs (91 atoms): 19 to 22 s each on 16 vCPUs (AMD EPYC).", "r²SCAN single point, at the higher cutoff and on the finer mesh, in our DFT code, 2 runs (241 atoms): 231 to 270 s each on 16 vCPUs (AMD EPYC).", "relaxations in r²SCAN and then in HSE06, in our DFT code (91 atoms): 96 s on 16 vCPUs (AMD EPYC).", "elastic bands in r²SCAN and then in HSE06, with their ends' relaxations, in our DFT code (91 atoms): 472 s on 16 vCPUs (AMD EPYC).", "HSE06 single point, in our DFT code (91 atoms): 71 s on 16 vCPUs (AMD EPYC).", "r²SCAN single points that test a closed shell against spin-polarised states, in our DFT code, 3 runs (91 to 241 atoms): 41 to 367 s each on 16 vCPUs (AMD EPYC)."]}